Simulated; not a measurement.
{"formula": "CsSCN", "space_group": "Pnma", "property": "sound speeds, the Debye temperature, and rough estimates of the thermal conductivity", "method": {"name": "Christoffel's equation for sound, starting from the crystal as relaxed in PBEsol", "program": "dft", "run_in": "PBEsol", "by_quantity": ["Debye temperature, longitudinal speed of sound, transverse speed of sound: PBEsol, from the elastic constants"], "in_general": "The elastic constants, from strained cells in the ground state's own method, give the speeds and the Debye temperature. Cahill's model gives the conductivity of a glass, and Slack's formula a rough one for the crystal, with no scattering calculated and the anharmonicity guessed from Poisson's ratio. In our test on 51 measured crystals, with r²SCAN's elastic constants, Slack's was typically off by a factor of 2.6, either way. The ground state's own program gives the stresses. Our own scripts fit the elastic constants to them, and apply the published formulas."}, "caution": "Some of these results are doubtful; see the notes after them.", "structure": {"cell": {"a": 7.95, "b": 6.247, "c": 8.262}, "sites": [["Cs", "4c", 0.1784, 0.25, 0.1063], ["C", "4c", 0.1749, 0.25, 0.5606], ["N", "4c", 0.2904, 0.25, 0.4694], ["S", "4c", 0.0193, 0.25, 0.6898]], "relaxed_in": "PBEsol", "starting_structure": "a calculated one from the Materials Project"}, "values": {"longitudinal_sound_speed_of_a_polycrystal_in_km/s": 2.42, "shear_sound_speed_of_a_polycrystal_in_km/s": 1.15, "Debye_mean_of_the_sound_speeds_in_km/s": 1.23, "highest_sound_speed_in_any_direction_in_km/s": 3.01, "lowest_sound_speed_in_any_direction_in_km/s": 0.64, "acoustic_impedance_of_a_polycrystal_in_MRayl": 7.5, "Debye_temperature_from_the_elastic_constants_in_K": 124, "least_lattice_thermal_conductivity_at_300_K_by_Cahill's_model_in_W/(m_K)": 0.3, "lattice_thermal_conductivity_at_300_K_by_Slack's_formula_in_W/(m_K)": 0.1}, "notes_on_the_results": {"notes": ["Sound, from the elastic constants by the DFT code's PBEsol: in a polycrystal 2.42 km/s lengthwise and 1.15 in shear, from a bulk modulus of 12.7 GPa, a shear modulus of 4.1 GPa and a density of 3.09 g/cm³. Its acoustic impedance is 7.5 MRayl.", "The three waves' speeds in km/s are 2.44, 1.63 and 0.93 along a; 2.59, 0.93 and 0.64 along b; 2.97, 1.63 and 0.64 along c. Over all directions they range from 0.64 to 3.01.", "Debye temperature: 124 K, from a mean speed of 1.23 km/s, which is over the single crystal's directions and weights the slowest waves most.", "Cahill's model gives 0.30 W/(m K) at 300 K for the conductivity that its lattice would have as a glass, which is roughly the least that it could have.", "Slack's formula gives 0.089 W/(m K) at 300 K, for 16 atoms in the primitive cell and a Grüneisen parameter of 2.18, which is only guessed from Poisson's ratio, 0.36. No scattering of phonons was calculated. That is under the value for a glass, so one of the two estimates has failed here."]}, "run_times": {"this_calculation": ["PBEsol relaxation in a fixed cell for the elastic constants, 6 runs (16 atoms, 48 k-points): from 6 s (3 steps) to 14 s (4 steps) on 16 vCPUs, summing to 56 s.", "PBEsol relaxation in a fixed cell for the elastic constants (16 atoms, 48 k-points, 3 steps): 11 s on 4 vCPUs (Intel Xeon).", "Together these used 16 vCPU-minutes."]}}